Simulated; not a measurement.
{"formula": "Cu2HfSe3", "space_group": "C2/m", "property": "point defect", "of": {"defect": "Cu on Hf's site"}, "method": {"name": "DD-RSH-CAM supercell at one k-point, with the atoms held where r²SCAN left them after a search in PBEsol, and corrected for its size", "program": "VASP 6.6.1, with our DFT code for the band gap and the permittivities, our DFT code for the step to the valence-band top, and pydefect 0.10.1 for the correction", "known_error": "This sort of defect wasn't checked systematically, but donors' levels deeper than 0.1 eV were 0.4 eV from measured ones on average, and anion vacancies' 0.2 eV. Any check of this hybrid's levels against measurement, here or in the notes, used r²SCAN's step from the supercell's highest filled level to the valence-band top. None was repeated with the hybrid's own step, which is used here. That step is calculated in our DFT code, and is taken to be the same in VASP."}, "notes": ["Charges from +1 to −3 were calculated, in a supercell of 48 atoms whose images lie 10.3 Å apart. There, at one mean-value k-point, away from Γ, VASP relaxed 18 defect structures with PBEsol, and then, with r²SCAN, the best at each charge that the defect held. A relaxation stops, often at its first step in the second functional, once it is predicted to gain under 4 meV more in the first or 8 meV in the second, and that gain is counted. One that runs out of steps may have up to 50 meV left. The size correction (after Kumagai and Oba) uses a static permittivity of 10 to 22 by axis.", "Each charge's spin was chosen at a k-point that splits degenerate levels, and in PBEsol unless another came close there, so a higher one may be the true one. Only the nearest neighbours are listed, so longer bonds may be left out.", "The remaining notes are on the crystal's structure and ground state.", "r²SCAN puts Cu's and Ag's filled d levels too high, so such a compound's gap is typically 0.6 to 1.1 eV too narrow, and can close."], "caution": "Some of these results are doubtful; see the notes after them.", "structure": {"cell": {"a": 19.151, "b": 3.855, "c": 6.842, "beta": 96.83}, "sites": [["Cu", "4i", 0.045, 0, 0.1596], ["Cu", "4i", 0.2906, 0, 0.5587], ["Hf", "4i", 0.3524, 0, 0.9525], ["Se", "4i", 0.0848, 0, 0.8328], ["Se", "4i", 0.2459, 0, 0.2153], ["Se", "4i", 0.4161, 0, 0.6451]], "relaxed_in": "r²SCAN", "starting_structure": "a calculated one, made by putting other elements into a structure from the Materials Project or the Crystallography Open Database and relaxing it with the learned potential PET-OMat"}, "values": {"host_band_gap_eV": 1.46, "stable_charges": null, "transition_levels": [{"charges": "0/-1", "above_valence_band_eV": null, "below_conduction_band_eV": null}, {"charges": "-1/-2", "above_valence_band_eV": 0.62, "below_conduction_band_eV": 0.85}, {"charges": "-2/-3", "above_valence_band_eV": 1.39, "below_conduction_band_eV": 0.07}]}, "ground_state": {"method": "r²SCAN", "program": "our DFT code", "energy_above_hull_meV_per_atom": 0, "magnetic_order": "none"}, "notes_on_the_results": {"notes": ["VASP then ran DD-RSH-CAM on six of the defect's structures and on the perfect cell, with the atoms held. Those are the states that were stable in r²SCAN or might become so, with any other spin that lay lowest in PBEsol but that neither of the two could hold, and the hybrid hasn't tested any other charge. The valence-band top is the perfect cell's highest level, moved by DD-RSH-CAM's own step from its k-point to the true top, and the gap of 1.5 eV is DD-RSH-CAM's by our DFT code. These values leave out spin–orbit coupling, which narrows the ground state's gap by 0.04 eV. The step from the perfect cell's highest filled level to the valence-band top is 0.25 eV, by two DD-RSH-CAM runs in our DFT code on r²SCAN's structures: the perfect supercell at its one k-point, and the crystal's own cell on a k-mesh. Having only one k-point shifts that level, usually downwards through the exact exchange, and counting the step from it cancels that error. DD-RSH-CAM's share of exact exchange falls from 100% at short range to 10% at long range, which is the inverse of the crystal's electronic permittivity, and is half way between at 0.4 Å. Where a band edge is made of d levels whose shell isn't full, DD-RSH-CAM's gap can be far too wide: by 1 to 3 eV in the monoxides from MnO to NiO (Liu et al., 2020, J. Phys.: Condens. Matter 32, 015502). In our tests it is 0.7 eV too wide in TiO₂, whose shell is empty, and in LiCoO₂, whose cobalt has no moment, it is 6.5 eV where HSE06 gives 4.2. In our tests DD-RSH-CAM gives Cu₂O its measured gap, but makes those of CuCl, CuBr and CuI 0.5 to 0.8 eV too wide.", "A carrier that is widely spread in r²SCAN isn't shown to be localised in the hybrid. In so small a cell its exchange with itself and the size correction then make its level too deep, so that isn't settled. In our tests such acceptors came out 0.15 to 0.35 eV deeper than measured.", "The level (0/−1) isn't settled, and came out 0.52 eV above the valence-band top and 0.95 eV below the conduction-band bottom. (−1/−2) lies 0.62 eV above the valence-band top and 0.85 eV below the conduction-band bottom. (−2/−3) lies 1.39 eV above the valence-band top and 0.07 eV below the conduction-band bottom.", "At a charge of −3, it has 3 Se at 2.38 to 2.43 Å and 3 Cu at 2.48 to 2.73 Å, where Hf had 6 Se at 2.55 to 2.87 Å and 3 Cu at 2.81 to 2.92 Å (of which 3 Se are now 3.51 to 3.66 Å away), and lies 0.9 Å off the site. At a charge of −2, with one unpaired electron and 68% of the atoms' spin on one Cu, it has 3 Se at 2.36 to 2.40 Å and 3 Cu at 2.45 to 2.76 Å, where Hf had 6 Se at 2.55 to 2.87 Å and 3 Cu at 2.81 to 2.92 Å (of which 3 Se are now 3.50 to 3.66 Å away), and lies 0.9 Å off the site. At a charge of −1, with two unpaired electrons and 59% of the atoms' spin on one Cu and one Se, it has 4 Se at 2.39 to 2.95 Å and 3 Cu at 2.69 to 2.88 Å, where Hf had 6 Se at 2.55 to 2.87 Å and 3 Cu at 2.81 to 2.92 Å (of which 2 Se are now 3.27 to 3.40 Å away), and lies 0.5 Å off the site. At a charge of 0, with one unpaired electron and 90% of the atoms' spin on three Cu, it has 4 Se at 2.41 to 2.68 Å and 3 Cu at 2.85 to 3.08 Å, where Hf had 6 Se at 2.55 to 2.87 Å and 3 Cu at 2.81 to 2.92 Å (of which 2 Se are now 3.22 to 3.31 Å away), and lies 0.4 Å off the site.", "At a charge of 0, DD-RSH-CAM leaves a force of 1.0 eV/Å, net of any in the perfect cell, on an atom, so that state might gain up to some tenths of an eV by relaxing.", "Where Cu has a partly filled d or f shell, its levels are less sure, since its structures and spins come from semilocal functionals, and a hybrid too can misplace such a shell. That near the conduction-band bottom, and at so high a charge, (−2/−3) may not lie in the gap at all, given the error of the correction for the cell's size.", "In r²SCAN another spin lay about as low at a charge of −1. The hybrid may not have been run with that spin, so such a charge may be more stable than it seems here.", "With two or more holes, this defect may have a lower structure than the search found, since the atoms around it can then bond or move in more ways than were tried. So the values that this is likeliest to change aren't given, and the others are for the structures that were found."]}, "run_times": {"this_property": ["Our DFT code, r²SCAN DFPT permittivity and Born charges with their ground state (12 atoms, 135 k-points, 600-point k-mesh for the density and further k-points of its own for the field's response): 3.0 min on 16 vCPUs (AMD EPYC).", "Our DFT code, RPA@r²SCAN dielectric matrix at one q-point with its ground state (12 atoms, 4 k-points, 1,046 empty bands, 150 eV screening cutoff): 38 s on 16 vCPUs (Intel Xeon).", "Our DFT code, DD-RSH-CAM single point (12 atoms, 64 k-points): 4.2 min on 16 vCPUs (Intel Xeon).", "Our DFT code, DD-RSH-CAM's screened stand-in single point with band energies (12 atoms, 64 k-points, bands at 3 k-points): 4.2 min on 16 vCPUs (Intel Xeon).", "Our DFT code, r²SCAN single point (12 atoms, 36 k-points): 31 s on 4 vCPUs (Intel Xeon).", "Our DFT code, HSE06 single point with band energies (12 atoms, 64 k-points, bands at 3 k-points): 5.1 min on 16 vCPUs (Intel Xeon).", "Our DFT code, r²SCAN single point with band energies (12 atoms, 100 k-points, bands at 4 k-points): 23 s on 4 vCPUs (Intel Xeon).", "Our DFT code, r²SCAN DFPT Γ-point phonons, permittivity and Born charges with their ground state (12 atoms, 135 k-points, 600-point k-mesh for the density and further k-points of its own for the field's response): 11 min on 16 vCPUs (Intel Xeon).", "pydefect, finite-size charge corrections, 30 runs: 1 to 4 s each on 4 vCPUs, summing to 71 s.", "Our DFT code, DD-RSH-CAM single point of the perfect supercell for the step to the valence-band top (48 atoms, 1 k-point): 30 s on 16 vCPUs (Intel Xeon).", "Our DFT code, DD-RSH-CAM single point with band edges for the step to the valence-band top (12 atoms, 84 k-points): 47 s on 16 vCPUs (Intel Xeon).", "Its runs, timed or not, include those on the perfect crystal, and the semilocal search for the defect's structures."]}}